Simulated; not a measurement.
{"formula": "Ca5TeSe4", "space_group": "I4/m", "property": "refractive index and optical absorption", "method": {"name": "r²SCAN+rVV10 by independent particles, moved to HSE06's gap, without excitons, local fields, phonons or spin–orbit coupling", "program": "dft", "known_error": "In our tests on 54 crystals with direct gaps over 1.2 eV, it missed the refractive index measured below the gap by 3% on average, while Abbe numbers were about a quarter too high, and absorption near the edge was often only half the measured."}, "notes": ["If p, d or f levels of Te form a band edge, spin–orbit coupling mixes them, which can brighten a weak or forbidden transition, though not one that parity forbids, and can shrink the spread between polarisations.", "The onsets share the error of HSE06's gap. In our tests on 150 semiconductors to which it gave 1 to 4 eV, HSE06 missed the measured gap by 0.3 eV on average, and was up to about 1 eV too narrow in ionic ones.", "Coordinates of k are in the reciprocal axes of the conventional cell.", "The remaining notes are on the crystal's structure and ground state.", "The gap in r²SCAN+rVV10 is typically 20 to 30% too narrow, by our tests.", "With spin–orbit coupling a gap in r²SCAN+rVV10 is usually too narrow, so it needn't be nearer the real one than the gap without."], "caution": "Some of these results are doubtful; see the notes after them.", "values": {"refractive_index_at_long_wavelengths": 2.29, "electronic_permittivity": 5.23, "refractive_index_at_589_nm": 2.41, "birefringence_at_long_wavelengths": 0.0, "birefringence_at_589_nm": 0.0, "abbe_number": 14, "onset_of_direct_absorption_at_1_per_μm_eV": 3.57, "onset_above_band_gap_eV": 0.8, "onset_of_direct_absorption_at_10_per_μm_eV": 3.91, "direct_absorption_at_589_nm_per_μm": 0, "efficiency_of_an_ideal_solar_cell_0.5_μm_thick_by_direct_absorption_percent": 1.1}, "structure": {"cell": {"a": 9.48, "c": 6.014}, "sites": [["Ca", "2a", 0, 0, 0], ["Ca", "8h", 0.1897, 0.3952, 0], ["Te", "2b", 0, 0, 0.5], ["Se", "8h", 0.1026, 0.6991, 0]], "relaxed_in": "r²SCAN+rVV10", "starting_structure": "a calculated one from the Alexandria database"}, "ground_state": {"method": "r²SCAN+rVV10", "program": "dft", "energy_above_hull_meV_per_atom": 20, "magnetic_order": "none"}, "notes_on_the_results": {"notes": ["Every transition is moved up by 0.51 eV, which makes the least direct gap 3.30 eV, as in HSE06. The band gap in HSE06 is 2.78 eV, and without phonons nothing is absorbed between the two.", "The transition across r²SCAN+rVV10's least direct gap, at a point near k = (0.48, 0.28, 0), is weak: its Kane energy 2|p|²/m is 0.15 eV, as a mean over polarisations (0.22 across c and 0.02 along c). That is summed over the 2 transitions within about 0.03 eV of the lowest. The first transition at that point whose mean Kane energy is 1 eV or more lies 0.55 eV higher.", "Some polarisation reaches 1 per μm at 3.56 eV, and at 3.73 eV all of them do, a spread of 0.17 eV. By axis, it is first reached at 3.56 eV across c and 3.73 eV along c.", "Up to 10 eV, the mean ε₂, smoothed, has a peak of 8.5 at 6.5 eV.", "Sunlight (AM1.5G) offers 3.3 mA/cm² above the band gap of 2.78 eV, of which a film 500 nm thick on a mirror, with no reflection at its front, absorbs 0.5 by direct transitions. With only the radiative loss of a perfect absorber with that gap, a film's efficiency would be 1.1%. With so indirect a gap a real film also absorbs with a phonon's help, as silicon does, and could be far more efficient.", "Spin–orbit coupling, which is left out, narrows the least direct gap by 0.18 eV, and may move the onsets by as much."]}, "run_times": {"this_property": ["HSE06 single point with band energies (10 atoms, 45 k-points, bands at 3 k-points): 29 s on 16 vCPUs (AMD EPYC).", "r²SCAN+rVV10 single point with independent-particle optics, 2 runs (10 atoms, 81 k-points): 28 s (1 k-point for the optics, 47 empty bands) and 6.2 min (74 empty bands) on 4 vCPUs (AMD EPYC).", "Together these used 35 vCPU-minutes."]}}